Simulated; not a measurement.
{"formula": "AgPO3", "space_group": "P2_1/c", "property": "refractive index and optical absorption", "method": {"name": "r²SCAN by independent particles, moved to HSE06's gap, without excitons, local fields, phonons or spin–orbit coupling", "program": "dft", "known_error": "In our tests on 54 crystals with direct gaps over 1.2 eV, it missed the refractive index measured below the gap by 3% on average, while Abbe numbers were about a quarter too high, and absorption near the edge was often only half the measured."}, "notes": ["The onsets share the error of HSE06's gap. In our tests on 80 compounds of Cu or Ag, HSE06 missed the measured gap by 0.35 eV on average, and was usually too narrow.", "The remaining notes are on the crystal's structure and ground state.", "A crystal with this formula and space group has been made, but this one began from another, predicted structure, and needn't have the same arrangement of atoms.", "r²SCAN puts Cu's and Ag's filled d levels too high, so such a compound's gap is typically 0.8 to 1.5 eV too narrow, and can close."], "caution": "The crystal's structure or ground state is in some doubt; see the notes after the results.", "values": {"refractive_index_at_long_wavelengths": 1.74, "electronic_permittivity": 3.04, "refractive_index_at_589_nm": 1.76, "refractive_index_at_589_nm_by_polarisation": {"along b": 1.74, "at 35° from c": 1.75, "at 15° from a": 1.8}, "birefringence_at_long_wavelengths": 0.055, "birefringence_at_589_nm": 0.059, "abbe_number": 50, "onset_of_direct_absorption_at_1_per_μm_eV": 4.66, "onset_above_band_gap_eV": 0.84, "onset_of_direct_absorption_at_10_per_μm_eV": 6.31, "direct_absorption_at_589_nm_per_μm": 0, "efficiency_of_an_ideal_solar_cell_0.5_μm_thick_by_direct_absorption_percent": 0.0}, "structure": {"cell": {"a": 5.825, "b": 4.278, "c": 11.272, "beta": 109.72}, "sites": [["Ag", "4e", 0.1685, 0.139, 0.4222], ["P", "4e", 0.3563, 0.6277, 0.6709], ["O", "4e", 0.1174, 0.4928, 0.6679], ["O", "4e", 0.4335, 0.6309, 0.2868], ["O", "4e", 0.3842, 0.7256, 0.0565]], "relaxed_in": "r²SCAN", "starting_structure": "a calculated one from the Alexandria database"}, "ground_state": {"method": "r²SCAN", "program": "dft", "energy_above_hull_meV_per_atom": 14, "magnetic_order": "none"}, "notes_on_the_results": {"notes": ["Every transition is moved up by 1.31 eV, which makes the least direct gap 4.17 eV, as in HSE06. The band gap in HSE06 is 3.82 eV, and without phonons nothing is absorbed between the two.", "The transition across r²SCAN's least direct gap, at Γ, is forbidden or nearly so: its Kane energy 2|p|²/m is under 0.01 eV. The first transition at that point whose mean Kane energy is 1 eV or more lies 2.31 eV higher.", "Direct absorption that is under 1 per μm, but can still matter in a thick piece, begins at the least direct gap of 4.17 eV.", "Some polarisation reaches 1 per μm at 4.61 eV, and at 4.73 eV all of them do, a spread of 0.12 eV. The first polarisation lies along b and the last at 53° from a, 90° apart.", "Up to 11 eV, the mean ε₂, smoothed, has a peak of 3.4 at 9.8 eV.", "The remaining notes are on the crystal's structure and ground state.", "The crystal's relaxation moved far from the starting structure.", "The crystal lies 14 meV per atom above another structure of this formula, a measured one (COD 2229539) in space group P2_1/c too but with its atoms arranged differently."]}, "run_times": {"this_property": ["HSE06 single point with band energies (20 atoms, 40 k-points, bands at 4 k-points): 38 s on 16 vCPUs (AMD EPYC).", "r²SCAN single point with independent-particle optics, 2 runs (20 atoms, 72 k-points): 27 s (1 k-point for the optics, 32 empty bands) and 10 min (58 empty bands) on 4 vCPUs (AMD EPYC).", "Together these used 54 vCPU-minutes."]}}